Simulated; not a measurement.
{"formula": "Ca2B5O9Cl·H2O", "space_group": "Cc", "property": "effective masses", "method": {"name": "r²SCAN without spin–orbit coupling or phonons, as the bare bands' conductivity masses, averaged over each edge's carriers at 300 K", "program": "The DFT code and BoltzTraP2 26.3.1", "known_error": "We have no test on bands as narrow as its holes', whose masses depend strongly on the functional, and whose real carriers often hop as small polarons, while in our tests the electrons' masses of 12 semiconductors were 8% off HSE06's."}, "notes": ["A carrier's mass is the harmonic mean over directions.", "The distance to the next band is the least at one k-point, among the states within 0.1 eV of the edge.", "Coordinates of k are in the reciprocal axes of the conventional cell.", "The remaining notes are on the crystal's structure and ground state.", "The gap in r²SCAN is typically 20 to 30% too narrow, by our tests."], "structure": {"cell": {"a": 6.302, "b": 11.331, "c": 11.432, "beta": 89.9}, "sites": [["Ca", "4a", 0, 0.0258, 0], ["Ca", "4a", 0.1592, 0.2507, 0.725], ["H", "4a", 0.1222, 0.482, 0.2654], ["H", "4a", 0.4043, 0.0367, 0.2378], ["B", "4a", 0.0422, 0.4655, 0.9948], ["B", "4a", 0.1693, 0.2648, 0.0604], ["B", "4a", 0.2016, 0.2571, 0.2853], ["B", "4a", 0.3059, 0.2011, 0.4871], ["B", "4a", 0.4814, 0.1871, 0.9495], ["O", "4a", 0.0561, 0.4519, 0.7268], ["O", "4a", 0.0881, 0.2212, 0.5163], ["O", "4a", 0.1064, 0.4239, 0.4656], ["O", "4a", 0.2032, 0.3872, 0.0162], ["O", "4a", 0.2608, 0.1786, 0.979], ["O", "4a", 0.2741, 0.253, 0.174], ["O", "4a", 0.336, 0.0708, 0.4962], ["O", "4a", 0.3589, 0.2387, 0.3669], ["O", "4a", 0.4424, 0.2627, 0.5709], ["O", "4a", 0.499, 0.2152, 0.8198], ["Cl", "4a", 0.0547, 0.0087, 0.7499]], "relaxed_in": "r²SCAN", "starting_structure": "a measured one from the Crystallography Open Database"}, "values": {"electron_mass_mₑ": 0.57, "electron_masses_by_direction_mₑ": {"at 25° from [10−1]": 0.53, "across that direction": 0.59}, "electron_density_of_states_mass_mₑ": 0.56, "effective_density_of_conduction_states_at_300_K_per_cm3": 1.1e+19, "conduction_bottom_at": "Γ", "distance_to_the_next_conduction_band_eV": 0.61, "hole_mass_mₑ": 10, "hole_masses_by_direction_mₑ": {"at 8° from [10−1]": 4.9, "along b": 20, "at 21° from a": 27}, "hole_density_of_states_mass_mₑ": 12, "effective_density_of_valence_states_at_300_K_per_cm3": 1e+21, "valence_top_at": "near k = (0.63, 0, −0.25)", "distance_to_the_next_valence_band_eV": 0.0}, "ground_state": {"method": "r²SCAN", "program": "dft", "energy_above_hull_meV_per_atom": 0, "magnetic_order": "none"}, "run_times": {"this_property": ["r²SCAN single point with band energies, 5 runs (40 atoms, 24 k-points): from 22 s (bands at 44 k-points) to 1.8 min (bands at 320 k-points) on 16 vCPUs (AMD EPYC), summing to 5.4 min.", "r²SCAN single point with band energies (40 atoms, 24 k-points, bands at 1 k-point): 24 s on 4 vCPUs (AMD EPYC).", "BoltzTraP2, band interpolation and Boltzmann transport (40 atoms, 8 bands, 539 irreducible k-points): 6 s on 4 vCPUs (AMD EPYC).", "Together these used 88 vCPU-minutes."]}}